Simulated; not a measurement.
{"formula": "Zr(O2)(SO4)", "space_group": "Pnma", "property": "band gap under pressure", "method": {"name": "r²SCAN, from cells of slightly less and more volume with the shape and atoms relaxed, at 0 K", "program": "dft", "known_error": "In our tests of r²SCAN on nine mostly stiff crystals without moments, the gap's dE/d ln V was on average 1.0 eV from the measured one and its dE/dP 7 meV per GPa, though a soft crystal's error per GPa can be many times that."}, "notes": ["The remaining notes are on the crystal's structure and ground state.", "The gap in r²SCAN is typically 20 to 30% too narrow, by our tests."], "caution": "Some of these results are doubtful; see the notes after them.", "values": {"gap_slope_with_pressure_meV_per_GPa": 50.4, "gap_slope_with_log_volume_eV": -3.52, "least_direct_gap_slope_with_log_volume_eV": -3.52, "hydrostatic_bulk_modulus_GPa": 69.8}, "structure": {"cell": {"a": 11.405, "b": 5.681, "c": 6.858}, "sites": [["Zr", "4c", 0.0705, 0.25, 0.1661], ["S", "4c", 0.3557, 0.25, 0.9544], ["O", "4c", 0.2525, 0.25, 0.0811], ["O", "4c", 0.4622, 0.25, 0.0749], ["O", "8d", 0.053, 0.0005, 0.9356], ["O", "8d", 0.1469, 0.5387, 0.331]], "relaxed_in": "r²SCAN", "starting_structure": "a calculated one from the Alexandria database"}, "ground_state": {"method": "r²SCAN", "program": "dft", "energy_above_hull_meV_per_atom": 91, "band_gap_eV": 2.84, "magnetic_order": "none"}, "notes_on_the_results": {"notes": ["With 2% less and more volume (steps of 0.02 in ln V), and the shape and atoms relaxed, the pressure changes by +1.34 and −1.45 GPa, which is a bulk modulus of 69.8 GPa. Each 1% of volume changes a by 0.58%, b by −0.02% and c by 0.45%.", "The r²SCAN gap changes by +67 meV when squeezed and by −74 meV when stretched, so dE/d ln V is −3.52 eV and dE/dP is 50.4 meV per GPa.", "The gap stays direct, so the least direct gap has nearly the same slope.", "Its elastic constants didn't settle whether the structure is mechanically stable, and these results are for it with its symmetry kept."]}, "run_times": {"this_property": ["r²SCAN relaxation in a fixed cell, 8 runs (32 atoms, 100 k-points): from 32 s to 57 s (both of those: 4 steps) on 16 vCPUs (Intel Xeon), summing to 6.0 min.", "r²SCAN single point with band energies, 3 runs (32 atoms, 24 k-points, bands at 29 k-points): 11 to 15 s each on 16 vCPUs (Intel Xeon), summing to 40 s.", "Together these used 1.8 vCPU-hours."]}}